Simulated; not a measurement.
{"formula": "Cu2ZnSi", "space_group": "R3m", "property": "Bader charges", "method": {"name": "r²SCAN, with Bader's analysis of the density", "program": "our DFT code", "known_error": "In our tests on over 100 crystals, our DFT code's and VASP's mean charges of an element differed by 0.01 e in the median, and by about 0.3 e at most, in perchlorates, where our DFT code's match a calculation with all the electrons."}, "notes": ["A Bader charge is not an oxidation state: in a salt it's usually smaller, and in an alloy it also counts how the atoms share the space.", "Our own script averages the atoms' charges, and gives any maximum of the density on a bond between two like atoms of a non-metal or metalloid to those atoms.", "Electrons between the atoms, as in an electride, count as an atom's unless the density has a maximum there."], "values": {"mean_charges_e": {"Cu": -0.08, "Zn": 0.1, "Si": 0.07}, "mean_basin_volumes_Å3": {"Cu": 12.1, "Zn": 12.8, "Si": 12.8}}, "structure": {"cell": {"a": 2.678, "c": 24.057}, "sites": [["Cu", "3a", 0, 0, 0], ["Cu", "3a", 0, 0, 0.1727], ["Zn", "3a", 0, 0, 0.4198], ["Si", "3a", 0, 0, 0.5862]], "relaxed_in": "r²SCAN", "starting_structure": "a calculated one from the Alexandria database"}, "ground_state": {"method": "r²SCAN", "program": "our DFT code", "energy_above_hull_meV_per_atom": 118, "magnetic_order": "none"}, "run_times": {"this_property": ["Our DFT code, r²SCAN single point with Bader charges (4 atoms, 4,563 k-points): 61 s on 4 vCPUs (Intel Xeon)."]}}